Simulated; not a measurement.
{"formula": "La3Si2", "space_group": "Immm", "property": "plasma frequency and Fermi velocity", "method": {"name": "r²SCAN", "program": "The DFT code and BoltzTraP2 26.3.1", "known_error": "In our tests on 28 metals, its plasma frequencies missed the measured ones by 13% in the median and were mostly too high, most of all in the magnets Fe and FeSn, at 1.7 and 2.6 times the measured."}, "notes": ["BoltzTraP2 interpolated the bands from 4426 irreducible k-points. The sums over the Fermi surface are at 300 K, without spin–orbit coupling. The plasma frequency is Drude's, unscreened. All electrons are taken to have one mean free path λ, which isn't calculated. Correlations that make electrons heavier are left out.", "These are the figures of the magnetic order that is given, and can change much with that order."], "caution": "The crystal's structure or ground state is in some doubt; see the notes after the results.", "structure": {"cell": {"a": 4.588, "b": 6.669, "c": 9.16}, "sites": [["La", "2a", 0, 0, 0], ["La", "4j", 0.5, 0, 0.2947], ["Si", "4h", 0, 0.1849, 0.5]], "relaxed_in": "r²SCAN", "starting_structure": "a calculated one from the Alexandria database"}, "values": {"plasma_frequency_eV": 2.63, "rms_fermi_velocity_1e5_m_per_s": 3.26, "resistivity_times_mean_free_path_1e-16_ohm_m2": 25.7, "lowest_plasma_frequency_eV": 2.04, "highest_plasma_frequency_eV": 3.03, "resistivity_times_mean_free_path_along_best_axis_1e-16_ohm_m2": 19.7, "resistivity_times_mean_free_path_along_worst_axis_1e-16_ohm_m2": 38.0, "spin_polarisation_of_current_percent": 66}, "ground_state": {"method": "r²SCAN", "program": "dft", "energy_above_hull_meV_per_atom": 54, "magnetic_order": "ferromagnetic", "kind_of_order_is_decided_in_this_method": false}, "notes_on_the_results": {"notes": ["The plasma frequency is 3.03 eV along b, 2.71 along c and 2.04 along a, with a root mean square of 2.63.", "The resistivity times λ is 19.7 × 10⁻¹⁶ Ω m² along b, 25.1 along c and 38.0 along a, with a harmonic mean of 25.7.", "The mean plasma frequency is 2.39 eV for the majority spin and 1.08 eV for the minority spin, which add in squares. In these sums the two spins have 0.49 and 0.20 states per eV and atom, with root-mean-square velocities of 3.54 and 2.47 × 10⁵ m/s. With one relaxation time, the current's spin polarisation is 66%, in favour of the majority spin.", "The remaining notes are on the crystal's structure and ground state.", "Another structure of this formula, one from the Materials Project in space group P4/mbm, lies 42 meV per atom below the crystal.", "The magnetic order is undecided, since the lowest states are too close to rank with confidence. DFT often gives a metal weak moments that the real one lacks, so this one's may not be real."]}, "run_times": {"this_property": ["r²SCAN single point with band energies, 11 runs (5 atoms, 768 k-points, spin-polarised): from 14 s (bands at 102 k-points) to 38 s (bands at 1,475 k-points) on 16 vCPUs, summing to 4.2 min.", "BoltzTraP2, band interpolation and Boltzmann transport, 4 runs (5 atoms, 8 bands): from 5 s (102 irreducible k-points) to 15 s (1,586 irreducible k-points) on 4 vCPUs (AMD EPYC), summing to 30 s.", "BoltzTraP2, band interpolation and Boltzmann transport (5 atoms, 8 bands, 4,426 irreducible k-points): 2.6 min on 32 vCPUs (AMD EPYC).", "Together these used 2.5 vCPU-hours."]}}